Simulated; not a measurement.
{"formula": "Pb2CoTeO6", "space_group": "R-3", "property": "electric field gradients and quadrupole couplings", "method": {"name": "r²SCAN+U (U = 2.3 eV on Co)", "program": "dft", "known_error": "In our tests on 74 crystals, none a known magnet or with a U, 83 quadrupole couplings lay typically 10% from the measured ones, but small ones can be far off, and in four salts with nearly degenerate d orbitals Fe's Mössbauer splittings were mostly 1.6 to 3 times too large."}, "notes": ["The gradients are for atoms at rest. Vzz is the tensor's principal value of largest size. A coupling is the size of eQVzz/h, for the isotope's tabulated quadrupole moment Q (Stone, IAEA, INDC(NDS)-0833, 2021).", "Spin–orbit coupling is left out, which can move the gradients at and beside Pb and Te. In our tests it moved some heavy elements' by next to nothing, and Bi's in Bi₂Se₃ by over half.", "We haven't compared a gradient at Pb with measurement, so the known error doesn't cover it.", "The gradients are those of the magnetic state, whose order, uneven filling of the orbitals or slight distortion can give a site a gradient or an asymmetry that the structure's symmetry forbids. Where it makes a site's atoms differ, the largest is given. An NQR line leaves out the hyperfine field of that order, which would split it.", "The remaining notes are on the crystal's structure and ground state.", "In our tests on oxides, the gap in r²SCAN with a U missed measured ones by 0.5 eV on average, and was about as often too wide as too narrow.", "r²SCAN+U can choose the wrong magnetic order, or give one to a crystal that really has none."], "caution": "The crystal's structure or ground state is in some doubt; see the notes after the results.", "structure": {"cell": {"a": 5.706, "c": 13.754}, "sites": [["Pb", "6c", 0, 0, 0.2529], ["Co", "3a", 0, 0, 0], ["Te", "3b", 0, 0, 0.5], ["O", "18f", 0.0192, 0.4615, 0.2481]], "relaxed_in": "r²SCAN+U (U = 2.3 eV on Co)", "starting_structure": "a calculated one from the Materials Project"}, "values": {"sites": {"Pb": {"Vzz_1e21_V_per_m2": 7.85, "asymmetry": 0.07}, "Co": {"Vzz_1e21_V_per_m2": 8.28, "asymmetry": 0.02, "Vzz_axis": "along c", "isotope": "59Co", "quadrupole_coupling_size_MHz": 84.1, "highest_NQR_line_MHz": 18.0}, "Te": {"Vzz_1e21_V_per_m2": 0.191, "asymmetry": 0.72}, "O": {"Vzz_1e21_V_per_m2": 11.2, "asymmetry": 0.03, "isotope": "17O", "quadrupole_coupling_size_MHz": 6.92, "highest_NQR_line_MHz": 2.08}}}, "ground_state": {"method": "r²SCAN+U", "program": "dft", "energy_above_hull_meV_per_atom": 28, "magnetic_order": "antiferromagnetic"}, "notes_on_the_results": {"notes": ["By Löwdin's projections, Co's d orbitals hold 7.20 electrons, and dxy + dx²−y² − (dxz + dyz)/2 − dz² is +0.29, with z along the axis of Vzz. These counts move charge from anions to cations, so they compare only between sites with like neighbours, and to about 0.03 electron. A positive imbalance makes Vzz more positive, but uneven p orbitals, which aren't counted, often outweigh it.", "The remaining notes are on the crystal's structure and ground state.", "In its magnetic order, a distortion shifts atoms by up to 0.01 Å, which is averaged out in the structure that is given.", "The electrons with a U may settle in several states, and this is the lowest that a search found in this cell."]}, "run_times": {"this_property": ["r²SCAN+U single point with electric field gradients (20 atoms, 162 k-points, spin-polarised): 66 s on 16 vCPUs (AMD EPYC).", "r²SCAN+U single point (20 atoms, 162 k-points, spin-polarised): 2.1 min on 16 vCPUs (Intel Xeon).", "Together these used 52 vCPU-minutes."]}}